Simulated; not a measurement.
{"formula": "K3VSi2O7", "space_group": "Cmcm", "property": "orbital make-up of the electronic states", "method": {"name": "r²SCAN+U (U = 1 eV on V), with Löwdin's projections of the states", "program": "our DFT code", "known_error": "In our tests on eleven compounds of Cr to Ni, VASP's U, which acts on other orbitals than our DFT code's, gave the d states 1 to 9 points more of the valence edge, in one made the lowest empty state another band's, and moved the d states' centre up by up to 0.4 eV and the anion's p down by up to 0.6 in the five where those were compared, while another choice of orbitals often changes a share by 10 to 60% of itself."}, "notes": ["Our DFT code projects the states on free atoms' orbitals, made orthogonal by Löwdin's method, and our own script averages over energy, so counts and shares are approximate.", "A shell's centre is the mean energy of the middle 80% of its filled states, over all its element's atoms, and its marks are the means around their 10% and 90% points. Its count includes its share of the bonds, so a formally empty shell has one too.", "What a shell has below the lowest energy that is counted, as in the 2s bands of N, O and F, is left out, so its count can be short.", "Energies are from the valence-band top, and states are counted down to −12 eV, or −17 for K 3p. A shell may have gaps between its marks, so its centre is a mean and needn't be a level. Weight in a distant band can pull a mark far out, and the centre too.", "The U lowers the filled states of the shell that it acts on and raises the empty ones, so these figures depend on its size.", "The shares of the highest filled and the lowest empty state are means over any states that are degenerate with them. Those within 0.3 eV can differ, since a flatter band nearby can outweigh that state.", "The rest of the states lies in shells that aren't named, such as most elements' outer s, or in no orbital, as between the atoms. Most metals' empty p shells aren't projected on, so their neighbours' counts and shares take in part of that weight.", "The remaining notes are on the crystal's structure and ground state.", "In our tests on oxides, the gap in r²SCAN with a U missed measured ones by 0.5 eV on average, and was about as often too wide as too narrow.", "r²SCAN+U can choose the wrong magnetic order, or give one to a crystal that really has none.", "With a U, an order of the d orbitals can distort a crystal far more than it really does."], "caution": "The crystal's structure or ground state is in some doubt; see the notes after the results.", "structure": {"cell": {"a": 5.48, "b": 9.649, "c": 13.459}, "sites": [["K", "4c", 0, 0.007, 0.25], ["K", "8f", 0, 0.3351, 0.0949], ["V", "4a", 0, 0, 0], ["Si", "8f", 0, 0.3345, 0.6272], ["O", "4c", 0, 0.6464, 0.25], ["O", "8f", 0, 0.1722, 0.5994], ["O", "16h", 0.2425, 0.4124, 0.5862]], "relaxed_in": "r²SCAN+U (U = 1 eV on V)", "starting_structure": "a guess, made by putting other elements into another crystal's structure, and relaxing or resizing it with learned potentials"}, "values": {"filled_shells": {"K 3p": {"electrons_per_atom": 6.0, "centre_eV": -13.11, "lower_mark_eV": -13.4, "upper_mark_eV": -12.9}, "V 3d": {"electrons_per_atom": 3.0, "centre_eV": -2.17, "lower_mark_eV": -5.8, "upper_mark_eV": -0.1}, "Si 3p": {"electrons_per_atom": 0.9, "centre_eV": -5.33, "lower_mark_eV": -7.7, "upper_mark_eV": -3.0}, "O 2p": {"electrons_per_atom": 5.2, "centre_eV": -3.81, "lower_mark_eV": -6.7, "upper_mark_eV": -1.9}}, "shares_within_0.3_eV_of_the_valence_band_top_percent": {"V 3d": 72, "O 2p": 25, "Si 3p": 1, "the rest": 2}, "shares_within_0.3_eV_of_the_conduction_band_bottom_percent": {"V 3d": 85, "O 2p": 11, "Si 3p": 2, "the rest": 2}, "shares_of_the_highest_filled_state_percent": {"V 3d": 67, "O 2p": 31, "the rest": 2}, "shares_of_the_lowest_empty_state_percent": {"V 3d": 87, "O 2p": 8, "Si 3p": 2, "the rest": 3}}, "ground_state": {"method": "r²SCAN+U", "program": "our DFT code", "energy_above_hull_meV_per_atom": 0, "magnetic_order": "antiferromagnetic"}, "notes_on_the_results": {"notes": ["The highest energy at which K 3p holds most of the states is −12.80 eV, and the next band begins 3.15 eV above that.", "The remaining notes are on the crystal's structure and ground state.", "The crystal's relaxation began in space group P6_3/mmc with 26 atoms in the primitive cell, and didn't keep that symmetry.", "The electrons with a U may settle in several states, and this is the lowest that a search found in this cell."]}, "run_times": {"this_property": ["Our DFT code, r²SCAN+U single point with density of states (52 atoms, 45 k-points, 300-point k-mesh for the density of states, spin-polarised): 8.5 min on 16 vCPUs (Intel Xeon)."]}}